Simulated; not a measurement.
{"formula": "V4Ru5Cu", "space_group": "P4/mmm", "property": "Bader charges", "method": {"name": "r²SCAN, with Bader's analysis of the density", "program": "our DFT code", "known_error": "In our tests on over 100 crystals, our DFT code's and VASP's mean charges of an element differed by 0.01 e in the median, and by about 0.3 e at most, in perchlorates, where our DFT code's match a calculation with all the electrons."}, "notes": ["Sites are numbered by element in the order of the structure's list, and are given only where an element's atoms differ by 0.05 e or more.", "A Bader charge is not an oxidation state: in a salt it's usually smaller, and in an alloy it also counts how the atoms share the space.", "Our own script averages the atoms' charges, and gives any maximum of the density on a bond between two like atoms of a non-metal or metalloid to those atoms.", "Electrons between the atoms, as in an electride, count as an atom's unless the density has a maximum there.", "The remaining notes are on the crystal's structure and ground state.", "r²SCAN can give a metal moments that are too large, or that the real one lacks, and can choose the wrong order."], "caution": "The crystal's structure or ground state is in some doubt; see the notes after the results.", "structure": {"cell": {"a": 3.002, "c": 14.683}, "sites": [["V", "2g", 0, 0, 0.1032], ["V", "2g", 0, 0, 0.312], ["Ru", "1c", 0.5, 0.5, 0], ["Ru", "2h", 0.5, 0.5, 0.2018], ["Ru", "2h", 0.5, 0.5, 0.3975], ["Cu", "1b", 0, 0, 0.5]], "relaxed_in": "r²SCAN", "starting_structure": "a calculated one from the Open Quantum Materials Database"}, "values": {"mean_charges_e": {"V": 1.15, "Ru": -0.91, "Cu": -0.03}, "charges_of_unlike_sites_e": {"Ru1": -1.1, "Ru2": -1.05, "Ru3": -0.68}, "mean_basin_volumes_Å3": {"V": 9.1, "Ru": 17.0, "Cu": 11.0}}, "ground_state": {"method": "r²SCAN", "program": "our DFT code", "energy_above_hull_meV_per_atom": 33, "magnetic_order": "ferromagnetic", "kind_of_order_is_decided_in_this_method": false}, "notes_on_the_results": {"notes": ["The remaining notes are on the crystal's structure and ground state.", "The magnetic order is undecided, since the lowest states are too close to rank with confidence."]}, "run_times": {"this_property": ["Our DFT code, r²SCAN single point with Bader charges (10 atoms, 676 k-points, spin-polarised): 2.0 min on 4 vCPUs (AMD EPYC)."]}}